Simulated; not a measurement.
{"material": "amorphous Ta₀.₉Al₀.₁O₂.₄ on monolayer WSe₂", "family": "amorphous insulators on monolayer channels", "design": {"channel": "WSe2", "host": "Ta", "guest": "Al", "share": 0.1, "nitrogen": 0}, "what": "one periodic stack of amorphous Ta₀.₉Al₀.₁O₂.₄ and monolayer WSe₂, with two interfaces", "formula": "Al3Ta31W12H8O86Se24", "method": "A stack is periodic, with one perfect trigonal prismatic sheet of 12 formula units between the two faces of a film of the insulator. The film was melted and quenched alone by the learned potential PET-MAD, with every mass set to 25 u, and four hydrogens on each face, which extra anions balance (two H₂O in an oxide). Restraints kept it within 21 Å, the anions apart, and each hydrogen on an anion near its face. That potential, with D3's dispersion, laid the sheet on the film and set the stack's height. Then r²SCAN+rVV10 relaxed its atoms for up to about eight steps at Γ, and r²SCAN at one other k-point lined up the sheet and the film's middle by the potentials at their atoms. The insulator's edges are medians over 6 cells of the glass alone, which PET-MAD quenched and r²SCAN relaxed. They are from PBE0 with 1/ε∞ of exact exchange, in one snapshot of PET-MAD's zero-point and 300 K vibrations. The sheet is cut from the 2H crystal, as r²SCAN+rVV10 relaxes that. Its edges are the free sheet's in HSE06, each moved as spin–orbit coupling moves r²SCAN's. The code is our DFT code, but for the crystal, the spin–orbit shifts and the glass's ε∞, which are VASP's.", "check_against_measurements": {"summary": "This method failed its check, against 20 barriers for holes by photoemission on MoS₂ and WS₂ of one or more layers. A change of insulator was 1.31 eV off (root mean square), where 0.5 was allowed and predicting no change gives 1.28. The values were 1.0 eV off, and the worst, one each of TiO₂ and ZnO, 2.5 eV. Three changes of channel on silica were 0.95 eV off, against 0.57. Six conduction edges by internal photoemission were from 0.4 eV too low to 1.4 eV too high. These figures are from before hydrogen was tethered to the anions in the melt. The channel's gap, which the barrier for electrons subtracts, is unchecked, as are the density, the permittivity and the bonds.", "properties": {}}, "caveats": ["The barriers rest on the dipoles of the film's faces, which the potential and the assumed amount of hydrogen set, and the standard errors leave that out. The potential feels no long-range field, and nothing keeps a film unpolarised. So a stack's barriers are for the film's middle, between faces whose own can differ by 2 eV. An insulator that is grown on a sheet may meet it quite differently, and its screening of the sheet's gap isn't included.", "A stack has a gap if r²SCAN gives it over 0.3 eV at its one k-point. The others are averaged in, and the mean is unsound if they are the majority.", "By our own rule, a cell is partly crystallised if its cations' strongest Bragg peak is over half a perfect crystal's. Glassy ones have 0.15 to 0.4 of it, and some lie between.", "The hybrid's gaps of these glasses can miss those of real films by about 2 eV either way. Silica's is 9.9 eV against a measured 8.9 (Afanas'ev and Stesmans, 2000).", "The quick quench leaves defects in some films, such as molecules of water, or silicon with under four anions."], "this_stack": {"electron_barrier_ev": -0.028, "hole_barrier_ev": 4.011, "r2scan_gap_at_one_k_point_ev": 1.343}, "mean_of_all_stacks": {"electron_barrier_ev": 0.254, "hole_barrier_ev": 3.731, "percent_with_a_gap": 100.0}, "partly_crystallised": false, "strongest_bragg_peak_of_the_cations": 0.24, "closest_pair_across_without_hydrogen": {"atoms": "Se–O", "angstrom": 2.99}, "hydrogens_on_no_anion": 0, "oxygens_with_two_or_more_hydrogens": 1, "quench_ps": 13.8, "structure_from_learned_potential": {"lattice_angstrom": [[11.424, 0.0, 0.0], [-5.712, 9.894, 0.0], [0.0, 0.0, 27.439]], "sites_fractional": [["W", 0.1625, 0.6686, 0.0611], ["Se", 0.8321, 0.3375, 0.0019], ["Se", 0.8309, 0.3375, 0.1225], ["W", 0.3298, 0.0038, 0.0616], ["Se", 0.9966, 0.671, 0.001], ["Se", 0.9978, 0.6704, 0.1224], ["W", 0.1638, 0.1715, 0.0624], ["Se", 0.8313, 0.8381, 0.0017], ["Se", 0.831, 0.8382, 0.1226], ["W", 0.3307, 0.5041, 0.0618], ["Se", 0.9979, 0.171, 0.0014], ["Se", 0.997, 0.1723, 0.1223], ["W", 0.4975, 0.8365, 0.0613], ["Se", 0.1648, 0.5034, 0.0006], ["Se", 0.1647, 0.5046, 0.1226], ["W", 0.4974, 0.3384, 0.0618], ["Se", 0.1634, 0.0043, 0.0015], ["Se", 0.1643, 0.0044, 0.1226], ["W", 0.6641, 0.6711, 0.0618], ["Se", 0.33, 0.3368, 0.0015], ["Se", 0.331, 0.3381, 0.1228], ["W", 0.831, 0.0049, 0.0621], ["Se", 0.4978, 0.6701, 0.0009], ["Se", 0.4977, 0.6711, 0.1223], ["W", 0.6641, 0.1707, 0.0621], ["Se", 0.3304, 0.837, 0.0008], ["Se", 0.3285, 0.8346, 0.1206], ["W", 0.8315, 0.5045, 0.0619], ["Se", 0.497, 0.1706, 0.0016], ["Se", 0.4966, 0.171, 0.1219], ["W", 0.9975, 0.8374, 0.0622], ["Se", 0.665, 0.5051, 0.0016], ["Se", 0.6648, 0.5047, 0.1221], ["W", 0.9988, 0.3385, 0.0619], ["Se", 0.6645, 0.0043, 0.0013], ["Se", 0.6629, 0.0035, 0.1223], ["O", 0.7035, 0.7958, 0.4862], ["O", 0.9446, 0.9451, 0.5435], ["Ta", 0.0844, 0.5471, 0.585], ["O", 0.7095, 0.4187, 0.5336], ["O", 0.1962, 0.7285, 0.5725], ["Ta", 0.1682, 0.0489, 0.4386], ["O", 0.002, 0.9737, 0.6616], ["Ta", 0.3764, 0.924, 0.3819], ["Ta", 0.8922, 0.8376, 0.4817], ["O", 0.4982, 0.7938, 0.7322], ["O", 0.2749, 0.1285, 0.4921], ["Ta", 0.836, 0.3674, 0.3922], ["O", 0.4456, 0.9835, 0.2139], ["O", 0.9688, 0.8956, 0.3017], ["Ta", 0.7792, 0.582, 0.5749], ["O", 0.257, 0.1948, 0.395], ["Ta", 0.781, 0.3046, 0.5233], ["O", 0.7576, 0.2942, 0.456], ["O", 0.692, 0.5245, 0.8369], ["O", 0.6448, 0.4456, 0.6207], ["O", 0.9806, 0.4316, 0.3431], ["O", 0.1413, 0.2275, 0.5713], ["O", 0.277, 0.1296, 0.7701], ["O", 0.3888, 0.1681, 0.8684], ["O", 0.1046, 0.5002, 0.6538], ["O", 0.7198, 0.6176, 0.3224], ["O", 0.9465, 0.5406, 0.424], ["Ta", 0.5526, 0.3349, 0.8679], ["Ta", 0.4958, 0.9367, 0.7004], ["O", 0.3186, 0.4454, 0.639], ["O", 0.0189, 0.0671, 0.214], ["O", 0.0107, 0.8973, 0.7458], ["O", 0.8748, 0.0892, 0.3005], ["O", 0.8047, 0.1841, 0.3809], ["O", 0.6274, 0.8768, 0.5847], ["Ta", 0.0357, 0.0526, 0.5954], ["O", 0.229, 0.7378, 0.3886], ["O", 0.3172, 0.5129, 0.7356], ["O", 0.8726, 0.7366, 0.6227], ["O", 0.842, 0.4892, 0.7647], ["O", 0.47, 0.1475, 0.6443], ["O", 0.193, 0.4784, 0.5623], ["Al", 0.3299, 0.1332, 0.5502], ["O", 0.8816, 0.7512, 0.4177], ["O", 0.1432, 0.6304, 0.2639], ["Ta", 0.3112, 0.4037, 0.5727], ["O", 0.7674, 0.6494, 0.7182], ["O", 0.1837, 0.9294, 0.3924], ["O", 0.2345, 0.6581, 0.8647], ["O", 0.1837, 0.2095, 0.3038], ["O", 0.5937, 0.2507, 0.2699], ["O", 0.4866, 0.4465, 0.892], ["Ta", 0.3995, 0.091, 0.805], ["O", 0.8179, 0.3656, 0.6813], ["Ta", 0.9256, 0.771, 0.6867], ["O", 0.992, 0.0172, 0.4468], ["O", 0.5375, 0.3087, 0.7981], ["O", 0.2312, 0.9835, 0.6834], ["Ta", 0.018, 0.0709, 0.2778], ["O", 0.1558, 0.2254, 0.6984], ["Ta", 0.1892, 0.4045, 0.6924], ["Ta", 0.5719, 0.61, 0.8519], ["O", 0.0377, 0.3776, 0.733], ["Ta", 0.1447, 0.7168, 0.8244], ["O", 0.1661, 0.698, 0.4785], ["O", 0.7116, 0.2351, 0.5974], ["O", 0.2019, 0.0404, 0.5961], ["O", 0.9813, 0.6717, 0.8538], ["O", 0.4336, 0.1095, 0.3585], ["O", 0.8614, 0.6836, 0.517], ["O", 0.4806, 0.3733, 0.3247], ["Ta", 0.3364, 0.2047, 0.3321], ["O", 0.4055, 0.604, 0.2447], ["O", 0.961, 0.4142, 0.534], ["O", 0.4727, 0.0407, 0.7487], ["O", 0.4404, 0.7867, 0.5178], ["O", 0.8967, 0.1042, 0.6127], ["O", 0.3719, 0.0001, 0.5595], ["O", 0.6535, 0.0435, 0.6656], ["O", 0.5485, 0.9362, 0.3839], ["O", 0.9194, 0.5484, 0.5982], ["O", 0.5962, 0.3652, 0.7119], ["O", 0.0119, 0.6704, 0.6899], ["O", 0.6257, 0.0394, 0.296], ["O", 0.761, 0.8739, 0.3596], ["Ta", 0.85, 0.7712, 0.3493], ["Ta", 0.3136, 0.8386, 0.5133], ["O", 0.3743, 0.9443, 0.4561], ["O", 0.7177, 0.3903, 0.3559], ["Ta", 0.0024, 0.5746, 0.3023], ["O", 0.6573, 0.6566, 0.5739], ["O", 0.2647, 0.9056, 0.8175], ["O", 0.994, 0.7028, 0.3463], ["Ta", 0.0793, 0.7267, 0.4229], ["O", 0.3998, 0.3013, 0.5667], ["O", 0.0828, 0.8629, 0.4747], ["O", 0.5756, 0.5927, 0.7762], ["Al", 0.4543, 0.6454, 0.7647], ["Ta", 0.466, 0.0538, 0.2771], ["O", 0.4313, 0.5483, 0.5304], ["O", 0.5677, 0.121, 0.8399], ["O", 0.6889, 0.3385, 0.9076], ["Ta", 0.9677, 0.4925, 0.716], ["Ta", 0.5751, 0.7312, 0.5367], ["O", 0.7437, 0.1157, 0.5302], ["Ta", 0.6548, 0.4313, 0.288], ["Ta", 0.6757, 0.4899, 0.7614], ["Al", 0.3206, 0.992, 0.6274], ["O", 0.5843, 0.4878, 0.2371], ["Ta", 0.7215, 0.0222, 0.3473], ["Ta", 0.7256, 0.0638, 0.5965], ["O", 0.8411, 0.5069, 0.2654], ["O", 0.362, 0.89, 0.3124], ["O", 0.367, 0.8737, 0.6529], ["Ta", 0.149, 0.0556, 0.7182], ["Ta", 0.6383, 0.3021, 0.6508], ["O", 0.1192, 0.6288, 0.7675], ["O", 0.6858, 0.7525, 0.8838], ["O", 0.4355, 0.6504, 0.8287], ["O", 0.322, 0.0966, 0.2761], ["H", 0.3682, 0.8992, 0.204], ["H", 0.4537, 0.6971, 0.2547], ["H", 0.5206, 0.5209, 0.2394], ["H", 0.3128, 0.5761, 0.253], ["H", 0.8831, 0.6213, 0.8502], ["H", 0.639, 0.1244, 0.8201], ["H", 0.3162, 0.6519, 0.8533], ["H", 0.7014, 0.2616, 0.9112]]}, "structure_after_r2scan": {"lattice_angstrom": [[11.424, 0.0, 0.0], [-5.712, 9.894, 0.0], [0.0, 0.0, 27.439]], "sites_fractional": [["W", 0.1664, 0.6764, 0.055], ["Se", 0.8375, 0.3453, 0.9958], ["Se", 0.8355, 0.3454, 0.1166], ["W", 0.3344, 0.0129, 0.0555], ["Se", 0.0012, 0.6788, 0.9943], ["Se", 0.0017, 0.6781, 0.1166], ["W", 0.1677, 0.1779, 0.0563], ["Se", 0.8363, 0.8464, 0.9948], ["Se", 0.8353, 0.8455, 0.1167], ["W", 0.3353, 0.5125, 0.0557], ["Se", 0.0025, 0.1786, 0.9949], ["Se", 0.0016, 0.1791, 0.117], ["W", 0.5031, 0.8455, 0.0549], ["Se", 0.1687, 0.511, 0.9944], ["Se", 0.169, 0.5123, 0.1168], ["W", 0.5023, 0.3462, 0.0556], ["Se", 0.1678, 0.0123, 0.9948], ["Se", 0.1684, 0.0116, 0.1172], ["W", 0.6691, 0.6793, 0.0553], ["Se", 0.3335, 0.3441, 0.9955], ["Se", 0.3357, 0.346, 0.1169], ["W", 0.8356, 0.0126, 0.0558], ["Se", 0.5019, 0.6782, 0.9943], ["Se", 0.5028, 0.6795, 0.1162], ["W", 0.6683, 0.1782, 0.0558], ["Se", 0.3345, 0.8453, 0.9946], ["Se", 0.3332, 0.843, 0.1144], ["W", 0.8355, 0.5125, 0.0556], ["Se", 0.5013, 0.1788, 0.9949], ["Se", 0.5018, 0.1796, 0.1164], ["W", 0.0022, 0.8454, 0.0558], ["Se", 0.6695, 0.5131, 0.9948], ["Se", 0.6692, 0.5129, 0.1164], ["W", 0.0035, 0.3453, 0.0559], ["Se", 0.6696, 0.0127, 0.9944], ["Se", 0.6685, 0.0117, 0.1165], ["O", 0.6987, 0.7913, 0.4892], ["O", 0.9402, 0.9432, 0.5449], ["Ta", 0.0815, 0.5462, 0.5879], ["O", 0.7074, 0.4188, 0.5371], ["O", 0.1923, 0.727, 0.5751], ["Ta", 0.1625, 0.0486, 0.4386], ["O", 0.9996, 0.9728, 0.6643], ["Ta", 0.3767, 0.9246, 0.3837], ["Ta", 0.8887, 0.8353, 0.483], ["O", 0.4957, 0.7967, 0.7332], ["O", 0.2701, 0.1279, 0.4923], ["Ta", 0.836, 0.3635, 0.3942], ["O", 0.4622, 0.9825, 0.2105], ["O", 0.9614, 0.889, 0.3016], ["Ta", 0.7778, 0.5833, 0.5776], ["O", 0.2408, 0.1904, 0.3938], ["Ta", 0.7792, 0.3049, 0.526], ["O", 0.7571, 0.296, 0.459], ["O", 0.6904, 0.5294, 0.8377], ["O", 0.6436, 0.4455, 0.6241], ["O", 0.9829, 0.4286, 0.3468], ["O", 0.1362, 0.224, 0.5756], ["O", 0.2789, 0.1283, 0.7727], ["O", 0.3983, 0.1701, 0.8713], ["O", 0.102, 0.4991, 0.6568], ["O", 0.7176, 0.6112, 0.3226], ["O", 0.9439, 0.5393, 0.4261], ["Ta", 0.5532, 0.3434, 0.8714], ["Ta", 0.4909, 0.9381, 0.7014], ["O", 0.3162, 0.4414, 0.6424], ["O", 0.0026, 0.0624, 0.2142], ["O", 0.0115, 0.8953, 0.7479], ["O", 0.8798, 0.091, 0.3062], ["O", 0.7999, 0.178, 0.3845], ["O", 0.6227, 0.8755, 0.5881], ["Ta", 0.0295, 0.0472, 0.5979], ["O", 0.2248, 0.7377, 0.3904], ["O", 0.3139, 0.515, 0.738], ["O", 0.8772, 0.7394, 0.6243], ["O", 0.8375, 0.4882, 0.7671], ["O", 0.4672, 0.1475, 0.6445], ["O", 0.189, 0.4751, 0.566], ["Al", 0.3231, 0.1295, 0.5506], ["O", 0.8777, 0.7482, 0.4194], ["O", 0.1452, 0.6261, 0.2682], ["Ta", 0.3071, 0.4003, 0.5764], ["O", 0.7673, 0.6492, 0.7199], ["O", 0.1725, 0.9235, 0.3943], ["O", 0.2314, 0.6606, 0.8688], ["O", 0.1868, 0.199, 0.3], ["O", 0.6023, 0.2438, 0.2719], ["O", 0.4896, 0.4586, 0.8941], ["Ta", 0.4025, 0.0879, 0.8089], ["O", 0.8163, 0.367, 0.6845], ["Ta", 0.9263, 0.7714, 0.6893], ["O", 0.9849, 0.0134, 0.4483], ["O", 0.5432, 0.3064, 0.8023], ["O", 0.2311, 0.988, 0.6849], ["Ta", 0.0138, 0.0657, 0.2775], ["O", 0.151, 0.2246, 0.7031], ["Ta", 0.1854, 0.4037, 0.6957], ["Ta", 0.5751, 0.62, 0.8529], ["O", 0.0347, 0.3784, 0.7364], ["Ta", 0.1403, 0.7182, 0.829], ["O", 0.1618, 0.6951, 0.4811], ["O", 0.7125, 0.2378, 0.6003], ["O", 0.1957, 0.0349, 0.5969], ["O", 0.9792, 0.6781, 0.8586], ["O", 0.4216, 0.1075, 0.3692], ["O", 0.8576, 0.6809, 0.5193], ["O", 0.4827, 0.3654, 0.3258], ["Ta", 0.3359, 0.1985, 0.3333], ["O", 0.4195, 0.5855, 0.2424], ["O", 0.9594, 0.4141, 0.5364], ["O", 0.4666, 0.0433, 0.748], ["O", 0.4373, 0.7837, 0.5198], ["O", 0.8918, 0.1001, 0.6156], ["O", 0.368, 0.9989, 0.5605], ["O", 0.6509, 0.0481, 0.6679], ["O", 0.5473, 0.9356, 0.3864], ["O", 0.9177, 0.5479, 0.6012], ["O", 0.5919, 0.3614, 0.7151], ["O", 0.0135, 0.671, 0.6919], ["O", 0.6258, 0.0244, 0.2967], ["O", 0.7572, 0.8668, 0.3619], ["Ta", 0.8479, 0.7645, 0.3497], ["Ta", 0.3098, 0.8357, 0.5152], ["O", 0.3689, 0.9401, 0.4585], ["O", 0.7185, 0.3864, 0.3577], ["Ta", 0.0039, 0.5709, 0.3055], ["O", 0.6567, 0.6583, 0.5782], ["O", 0.2606, 0.9058, 0.8199], ["O", 0.9907, 0.6998, 0.3484], ["Ta", 0.0754, 0.7251, 0.425], ["O", 0.3935, 0.2967, 0.5691], ["O", 0.0774, 0.8608, 0.4774], ["O", 0.5709, 0.5922, 0.7768], ["Al", 0.4527, 0.6491, 0.766], ["Ta", 0.477, 0.048, 0.2729], ["O", 0.4293, 0.5473, 0.5351], ["O", 0.5555, 0.0835, 0.8387], ["O", 0.6964, 0.3379, 0.9017], ["Ta", 0.9663, 0.494, 0.7196], ["Ta", 0.5722, 0.7304, 0.54], ["O", 0.7402, 0.1152, 0.5332], ["Ta", 0.6566, 0.4251, 0.2886], ["Ta", 0.6717, 0.4893, 0.7639], ["Al", 0.317, 0.9918, 0.6286], ["O", 0.5867, 0.4761, 0.2369], ["Ta", 0.7223, 0.0164, 0.3498], ["Ta", 0.722, 0.0633, 0.5993], ["O", 0.8437, 0.501, 0.2679], ["O", 0.368, 0.898, 0.3145], ["O", 0.3618, 0.8729, 0.6539], ["Ta", 0.1502, 0.0571, 0.722], ["Ta", 0.6356, 0.3012, 0.6539], ["O", 0.1125, 0.6294, 0.7718], ["O", 0.6983, 0.7665, 0.88], ["O", 0.4386, 0.6603, 0.8296], ["O", 0.3354, 0.0921, 0.2793], ["H", 0.3908, 0.9107, 0.1912], ["H", 0.4603, 0.6807, 0.2491], ["H", 0.5235, 0.511, 0.2357], ["H", 0.3245, 0.5507, 0.2485], ["H", 0.8812, 0.6262, 0.8554], ["H", 0.6226, 0.0737, 0.8211], ["H", 0.313, 0.6564, 0.8576], ["H", 0.7085, 0.2608, 0.9062]]}, "definitions": "The barrier for holes is the channel's valence edge less the insulator's, and that for electrons is the insulator's conduction edge less the channel's. By our own rule, the glass's valence edge passes over one filled level for every 20 anions, which in oxides usually puts it 0.2 to 0.7 eV under the highest, and with nitrogen can put it further. Its conduction edge passes over up to as many empty levels that are spread over fewer than ten atoms.", "run_times": ["r²SCAN and HSE06 on the channel in our DFT code, 2 runs (3 to 12 atoms): 24 to 45 s each on 16 vCPUs (AMD EPYC, Intel Xeon).", "melt, quench and vibrations of the glass with PET-MAD, 6 runs (102 atoms): 797 to 1,451 s each on 4 vCPUs (AMD EPYC, Intel Xeon).", "r²SCAN relaxation of the glass in our DFT code, 6 runs (102 atoms): 92 to 294 s each on 16 vCPUs (AMD EPYC).", "levels of the glass in our DFT code, once with HSE06 and twice with dielectric-dependent PBE0, 6 runs (102 atoms): 207 to 438 s each on 16 vCPUs (AMD EPYC, Intel Xeon).", "melt and quench of the film with PET-MAD, 16 runs (128 atoms): 969 to 3,145 s each on 4 vCPUs (AMD EPYC, Intel Xeon).", "relaxation of the sheet on the film with PET-MAD and D3, 16 runs (164 atoms): 273 to 1,157 s each on 4 vCPUs (AMD EPYC, Intel Xeon).", "r²SCAN+rVV10 relaxation of the stack in our DFT code, 16 runs (164 atoms): 77 to 345 s each on 16 vCPUs (AMD EPYC, Intel Xeon)."]}